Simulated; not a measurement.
{"formula": "LaInTe2", "space_group": "R3m", "property": "orbital make-up of the electronic states", "method": {"name": "r²SCAN+rVV10, with Löwdin's projections of the states", "program": "our DFT code", "known_error": "In our tests on 61 crystals, our DFT code and VASP agreed within 0.05 eV on a centre and 1 point on a share nine times in ten, but another choice of orbitals often changes a share by 10 to 60% of itself, and typically moves a centre by 0.1 eV, or by 0.3 for an early metal's d and 0.7 for a metal's p."}, "notes": ["Our DFT code projects the states on free atoms' orbitals, made orthogonal by Löwdin's method, and our own script averages over energy, so counts and shares are approximate.", "A shell's centre is the mean energy of the middle 80% of its filled states, over all its element's atoms, and its marks are the means around their 10% and 90% points. Its count includes its share of the bonds, so a formally empty shell has one too.", "Energies are from the valence-band top, and states are counted down to −12 eV, or −17 for La 5d, In 5s, In 5p, Te 5s and Te 5p. A shell may have gaps between its marks, so its centre is a mean and needn't be a level. Weight in a distant band can pull a mark far out, and the centre too.", "The shares of the highest filled and the lowest empty state are means over any states that are degenerate with them. Those within 0.3 eV can differ, since a flatter band nearby can outweigh that state.", "The rest of the states lies in shells that aren't named, such as most elements' outer s, or in no orbital, as between the atoms. Most metals' empty p shells aren't projected on, so their neighbours' counts and shares take in part of that weight.", "The d shell of La is wide enough to take in part of the neighbours' states, so its weight in the filled states can be too high.", "The f shell of La is empty in the free atom, so its count is mixed in from other states, and its weight in the filled states depends much on the projection.", "r²SCAN puts the empty f levels of La too low, so their share of the lowest empty states can be too high.", "These states are calculated without spin–orbit coupling, which would split In 5p and Te 5p.", "The remaining notes are on the crystal's structure and ground state.", "The crystal lies 148 meV per atom above another structure of this formula, one from Alexandria in space group Amm2.", "Without spin–orbit coupling, a narrow gap in r²SCAN+rVV10 of a compound of Sb, Te, Hg or Tl can be too wide as well as too narrow."], "values": {"filled_shells": {"La 5d": {"electrons_per_atom": 1.8, "centre_eV": null, "lower_mark_eV": null, "upper_mark_eV": -1.3}, "La 4f": {"electrons_per_atom": 0.2, "centre_eV": -1.79, "lower_mark_eV": -4.3, "upper_mark_eV": -0.9}, "In 5s": {"electrons_per_atom": 1.9, "centre_eV": -3.76, "lower_mark_eV": -5.3, "upper_mark_eV": -0.9}, "In 5p": {"electrons_per_atom": 1.1, "centre_eV": null, "lower_mark_eV": null, "upper_mark_eV": -2.1}, "Te 5s": {"electrons_per_atom": 1.7, "centre_eV": -10.93, "lower_mark_eV": -11.3, "upper_mark_eV": -9.9}, "Te 5p": {"electrons_per_atom": 4.5, "centre_eV": -2.48, "lower_mark_eV": -4.1, "upper_mark_eV": -1.3}}, "shares_within_0.3_eV_of_the_valence_band_top_percent": {"Te 5p": 53, "In 5s": 30, "La 4f": 9, "La 5d": 3, "Te 5s": 2, "In 5p": 1, "the rest": 2}, "shares_within_0.3_eV_of_the_conduction_band_bottom_percent": {"La 5d": 73, "In 5p": 9, "Te 5p": 7, "La 4f": 3, "In 5s": 1, "Te 5s": 1, "the rest": 5}, "shares_of_the_highest_filled_state_percent": {"Te 5p": 55, "In 5s": 31, "La 4f": 11, "Te 5s": 2, "the rest": 1}, "shares_of_the_lowest_empty_state_percent": {"La 5d": 82, "In 5p": 8, "Te 5p": 4, "In 5s": 1, "the rest": 5}}, "structure": {"cell": {"a": 4.582, "c": 24.551}, "sites": [["La", "3a", 0, 0, 0], ["In", "3a", 0, 0, 0.1697], ["Te", "3a", 0, 0, 0.4072], ["Te", "3a", 0, 0, 0.5898]], "relaxed_in": "r²SCAN+rVV10", "starting_structure": "a calculated one from the Alexandria database"}, "ground_state": {"method": "r²SCAN+rVV10", "program": "our DFT code", "energy_above_hull_meV_per_atom": 148, "magnetic_order": "none"}, "notes_on_the_results": {"notes": ["Part of La 5d lies far down, among the s bands, which pull its lower mark down to −9.3 eV, and can pull its centre too, which comes out at −3.07 eV, so neither is given as a value.", "Part of In 5p lies far down, among the s bands, which pull its lower mark down to −11.0 eV, and can pull its centre too, which comes out at −4.02 eV, so neither is given as a value."]}, "run_times": {"this_property": ["Our DFT code, r²SCAN+rVV10 single point with density of states (4 atoms, 8×8×8 k-mesh, 14×14×14 k-mesh for the density of states): 21 s on 16 vCPUs (AMD EPYC)."]}}